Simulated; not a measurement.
{"film": "amorphous InGaZnO₄ (cooled at 3 K/ps)", "defect": "one added H", "method": "Plane-wave PAW DFT in VASP 6.6.1, with the potentials In_d, Ga_d_GW, Zn, O and H, at 450 eV, in a periodic amorphous cell of about 72 metal atoms, made self-consistent at the one k-point (¼, ¼, ¼). Each run begins with a rough one in PBEsol, which in a charged cell gives a BRMIX warning, as it starts from neutral atoms. Every run is a single point at a structure that r²SCAN relaxed in our DFT code, in a cell that a learned potential had quenched. A defect's structure is a minimum from a search about one site. It needn't be the lowest there, nor its charge the stable one. The cell has one defect for about 100 O, and a uniform background cancels any charge. Its O are matched to the perfect film's by the least movement, which also names any vacant site, and a distance from the defect is from the nearest of that site and its H. r²SCAN and LAK are meta-GGAs, and HSE06 is a screened hybrid. A quadrupole coupling, as NMR sees it, is C_Q = eQV_zz/h, where V_zz is the largest principal value in size of the electric field gradient at the nucleus, with the atoms at rest and no spin. η is that tensor's asymmetry, from 0 to 1, and near 1 the sign of C_Q means little. Q is 2.85783 for ²H, −25.58 for ¹⁷O, 772 for ¹¹⁵In, 107 for ⁷¹Ga and 122 for ⁶⁷Zn, in mb (Pyykkö, Mol. Phys. 116, 1328, 2018), the last good to 8%. The cores are frozen, so their polarisation is left out. The atoms described are any H, any hydroxyl's O, the nearest metal to any H on metal and, where electrons are trapped, the nearby metal or pair of metals whose spheres gain most s electrons in r²SCAN. Beside an H, those must also match the metals that hold the electrons in our DFT code. If that leaves no O or no metal, the most changed one is added, which is that within 4 Å whose 1s level the defect moves most, up or down. In, Ga and Zn count as bonded to O within 2.65, 2.35 and 2.5 Å, and to H within 2.45, 2.2 and 2.25, and H to O within 1.3.", "film's_making": "The film is modelled by 8 cubic, periodic and stoichiometric cells of 168 atoms, with no surface and no hydrogen of their own. A learned potential cooled each from a melt, at 3 K/ps from 1,900 to 700 K, at no pressure. r²SCAN relaxed the cells to zero pressure, though a cube keeps a shear stress of about 1 GPa, and aged them: it put a vacancy (neutral, and +2) or a proton at each O, or a hydride beside each metal atom, relaxed, undid that and relaxed again, and kept any form that was over 0.04 eV lower with no O–O or metal–metal bond. A wider search can still find lower ones. A sputtered or ALD film isn't made so, and its structure may differ.", "known_errors": "Against PySCF's r²SCAN with all electrons in 11 small molecules, the gradients at In, Ga and Zn were on average 10 to 12% too small with the usual potentials, and 2 to 4% with semicore ones, which free the next s and p shells. With either they were about 4% too small at O, and 3% too large at H. In four cells of amorphous InGaZnO₄, semicore potentials raised In's by 10%, Ga's by 9% and Zn's by 4%. No value here is corrected for that. In five defects' cells with the usual potentials, a cutoff of 600 eV or four k-points moved an element's in r²SCAN by under 1% on average. No larger cell was tried, and no second code has repeated a film.", "lab_check": "Against seven measured couplings of Zn, Ga and O in crystalline oxides and hydroxides, r²SCAN's median miss was 20%, which misses our bar of 15%, LAK's 20% and HSE06's 18%. r²SCAN's were 20 to 26% too small at three Ga, 43% at the one Zn, and up to 17% too large at three O. With semicore potentials, which we tried afterwards, its median miss was 18%. We found none at In or H, or in a film.", "series": "Quadrupole couplings: added H atoms in amorphous InGaZnO₄ (cooled at 3 K/ps)", "cell": {"name": "cell 4, site 108", "atoms_with_no_defect": "In24 Ga24 Zn24 O96", "side_Å": 12.76, "film's_density_g/cm³": 5.88}, "charge": "−1", "hydrogen_is": "a hydroxyl", "atoms_within_4_Å_of_the_defect_or_described_below,_by_their_numbers_in_this_cell,_xyz_in_Å": "H 168: 0.00 0.00 0.00; O 97: -0.82 -0.52 -0.22; O 108: 1.18 0.72 0.93; Ga 35: -2.36 0.51 -0.37; Zn 50: 2.18 -0.99 0.61; Ga 37: 0.17 0.68 2.43; O 124: -1.57 2.07 -0.87; Zn 69: -1.18 -2.39 -0.64; Zn 67: -0.08 1.93 -2.04; O 75: 2.55 -0.90 -1.29; O 85: -0.65 -0.99 2.78; O 167: -0.46 0.20 -3.06; O 122: 1.83 2.13 -1.48; O 158: 0.49 -2.94 -1.34; O 113: -3.28 0.21 1.15; O 137: -1.22 1.81 2.75; O 72: 1.73 -2.83 1.28; In 17: 2.39 2.60 0.62; Zn 68: -2.54 -1.27 2.21; O 96: -3.17 -0.10 -1.96; Ga 25: 3.13 0.77 -1.94; Ga 34: -1.98 -0.86 -3.11; Zn 70: 0.59 -2.51 2.80; Ga 47: -3.42 -2.93 -0.24", "about_this_form": ["In r²SCAN this form's highest filled level lies over the conduction edge or within 0.3 eV of it, so in a larger cell the band may take its electrons.", "Its H is bonded as at charge +1, and metals nearby trap the two further electrons. Except in Ga-rich films with no In, such forms nearly always lie over their site's form at +1 in HSE06, even with the Fermi level at the conduction edge.", "The film doesn't go back once this defect is undone, so its changes include a lasting rearrangement."], "nuclei": [{"nucleus": "²H of atom 168", "is": "a hydroxyl's H", "neighbours_(and_how_many_O_each_metal_has)": "nearest O at 0.993 and 1.67 Å; its O has Ga at 1.86 Å (4 O), Zn at 1.95 Å (2 O)", "C_Q_MHz": {"r²SCAN": 0.206, "LAK": 0.204, "HSE06": 0.207}, "η": {"r²SCAN": 0.08, "LAK": 0.08, "HSE06": 0.08}}, {"nucleus": "¹⁷O of atom 97", "is": "a hydroxyl's O", "neighbours_(and_how_many_O_each_metal_has)": "Ga at 1.86 Å (4 O), Zn at 1.95 Å (2 O); H at 0.993 Å", "from_the_defect_Å": 0.99, "in_the_perfect_film": "Ga at 1.93 Å (4 O), Zn at 1.94 Å (4 O), Ga at 1.98 Å (4 O), Ga at 2.29 Å (5 O)", "moved_from_there_Å": 1.6, "in_the_perfect_film_in_r²SCAN": {"C_Q_MHz": -2.76, "η": 0.94}, "C_Q_MHz": {"r²SCAN": -5.84, "LAK": -5.94, "HSE06": -5.92}, "η": {"r²SCAN": 0.96, "LAK": 0.88, "HSE06": 0.96}}, {"nucleus": "⁶⁷Zn of atom 69", "is": "a metal with a share of the trapped electrons", "neighbours": "O at 1.89 and 1.95 Å; nearest metal Ga at 2.34 Å", "from_the_defect_Å": 2.74, "in_the_perfect_film": "O at 1.94, 1.95, 2.03 and 2.09 Å; nearest metal Zn at 2.67 Å", "moved_from_there_Å": 1.37, "s_electrons_gained_in_r²SCAN": 0.16, "in_the_perfect_film_in_r²SCAN": {"C_Q_MHz": 30.9, "η": 0.14}, "C_Q_MHz": {"r²SCAN": 47.3, "LAK": 48.2, "HSE06": 48.2}, "η": {"r²SCAN": 0.72, "LAK": 0.75, "HSE06": 0.78}}, {"nucleus": "⁷¹Ga of atom 47", "is": "a metal with a share of the trapped electrons", "neighbours": "O at 1.82, 1.91 and 1.92 Å; nearest metal Zn at 2.34 Å", "from_the_defect_Å": 4.51, "in_the_perfect_film": "O at 1.82, 1.84, 1.84 and 1.93 Å; nearest metal Zn at 3.05 Å", "moved_from_there_Å": 0.11, "s_electrons_gained_in_r²SCAN": 0.12, "in_the_perfect_film_in_r²SCAN": {"C_Q_MHz": 11.3, "η": 0.97}, "C_Q_MHz": {"r²SCAN": -25.9, "LAK": -27.2, "HSE06": -27.2}, "η": {"r²SCAN": 0.41, "LAK": 0.37, "HSE06": 0.38}}], "other_atoms_within_4_Å": {"columns": "the atom (and its neighbours), its distance from the defect in Å, C_Q in MHz in the perfect film in r²SCAN, the same here in r²SCAN, LAK and HSE06, and η here in r²SCAN", "rows": ["O 108 (InGaZn, was GaZn3) 1.67 -3.12 3.76 3.54 3.92 0.42", "Ga 35 (4 O) 2.44 34.8 -21.8 -21.8 -22.8 0.16", "Zn 50 (4 O) 2.47 -25.1 24.6 25.1 24.8 0.30", "Ga 37 (4 O) 2.53 14.5 -18.0 -18.1 -18.7 0.27", "O 124 (GaZn2) 2.74 5.82 4.98 4.53 5.21 0.46", "Zn 67 (4 O) 2.81 -21.9 -20.3 -20.6 -21.0 0.62", "O 75 (Ga2Zn) 2.99 5.56 5.38 5.00 5.59 0.40", "O 85 (GaZn3) 3.02 1.84 -1.77 -1.71 -1.83 0.50", "O 167 (Ga2Zn) 3.11 5.17 4.91 4.69 5.04 0.24", "O 122 (InGaZn2) 3.17 3.34 1.79 1.83 1.76 0.44", "O 158 (In2Zn, was In2GaZn) 3.27 2.19 1.85 1.74 1.88 0.13", "O 113 (GaZn2) 3.48 3.44 4.02 3.78 4.13 0.68", "O 137 (Ga2Zn) 3.51 4.93 5.02 4.70 5.18 0.46", "O 72 (InZn3) 3.56 1.78 2.63 2.50 2.72 0.62", "In 17 (6 O, was 5 O) 3.59 245 -353 -351 -373 0.56", "Zn 68 (4 O) 3.60 10.2 12.1 12.4 12.2 0.48", "O 96 (Ga3) 3.73 5.16 5.26 4.93 5.45 0.22", "Ga 25 (5 O) 3.76 -11.1 -9.7 -9.8 -10.1 0.58", "Ga 34 (4 O, was 5 O) 3.78 17.2 -13.6 -13.6 -14.0 0.71", "Zn 70 (4 O) 3.81 16.6 15.0 15.3 15.4 0.94"]}, "run_times": ["r²SCAN ground state, with core levels and field gradients, in VASP, 2 runs (168 to 169 atoms): 526 to 926 s each on 16 vCPUs (AMD EPYC, Intel Xeon).", "LAK ground state, with core levels and field gradients, in VASP (169 atoms): 618 s on 16 vCPUs (Intel Xeon).", "HSE06 ground state, with core levels and field gradients, in VASP (169 atoms): 3,218 s on 16 vCPUs (AMD EPYC)."]}